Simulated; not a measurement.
{"formula": "Ag2Al2Se3S", "space_group": "C2", "property": "point defect", "of": {"defect": "F on Se's site", "site": ["Se", "2a", 0, 0.7069, 0]}, "method": {"name": "r²SCAN supercell at one k-point, searched from several starting structures in PBEsol, corrected for its size, and set against HSE06's band edges", "program": "VASP 6.6.1, with our DFT code for the band edges and the permittivity, and pydefect 0.10.1 for the correction", "known_error": "Twenty donors' levels were 0.15 eV from measured ones on average, but the seven deeper than 0.1 eV were 0.4 off and the worst 1.4; formation energies were 0.5 eV off for Schottky and Frenkel pairs, nearly all in halides, and a like calculation of neutral oxygen vacancies was 0.8 eV off."}, "notes": ["F₂ is taken as no richer than at 1000 K and 1 bar, and all else is at 0 K.", "The remaining notes are on the crystal's structure and ground state.", "r²SCAN puts Cu's and Ag's filled d levels too high, so such a compound's gap is typically 0.6 to 1.1 eV too narrow, and can close."], "caution": "Some of these results are doubtful; see the notes after them.", "structure": {"cell": {"a": 12.223, "b": 5.982, "c": 5.883, "beta": 118.28}, "sites": [["Ag", "4c", 0.1158, 0, 0.8415], ["Al", "4c", 0.1233, 0.489, 0.3775], ["Se", "2a", 0, 0.7069, 0], ["Se", "4c", 0.2539, 0.7348, 0.7204], ["S", "2b", 0, 0.296, 0.5]], "relaxed_in": "r²SCAN", "starting_structure": "a calculated one from the Open Quantum Materials Database"}, "values": {"host_band_gap_eV": 2.5, "stable_charges": [1, -1], "transition_levels": [{"charges": "+1/-1", "above_valence_band_eV": 1.83, "below_conduction_band_eV": 0.67}], "formation_energy_with_fermi_level_at_valence_band_top_eV": {"+1": 0.4, "0": 2.7, "-1": 4.07}, "formation_energy_with_fermi_level_in_mid_gap_eV": 1.65, "growth_for_these_energies": {"favours_the_defect": "most", "chemical_potentials_from_elements_at_0_K_eV": {"F": -4.67, "Se": -0.74}, "in_equilibrium_with": ["elemental Ag", "solid AgAlS₂ from the Materials Project", "solid AgAlSe₂ from the Materials Project", "solid AlF₃ from the Materials Project", "solid Al₂S₃ from the Materials Project"]}, "capture_of_a_carrier": {"charge_before": -1, "captures": "hole", "zero_phonon_line_eV": 1.37, "relaxation_energy_eV": 0.48, "mean_phonon_energy_meV": 24, "huang_rhys_factor": 19.7, "classical_barrier_to_nonradiative_capture_eV": 0.41, "emission_peak_if_radiative_eV": 0.89, "emission_width_at_300_K_eV": 0.38}}, "ground_state": {"method": "r²SCAN", "program": "our DFT code", "energy_above_hull_meV_per_atom": 3, "magnetic_order": "none"}, "notes_on_the_results": {"notes": ["Charges from +1 to −1 were calculated, in a supercell of 48 atoms whose images lie 10.9 Å apart. There, at one mean-value k-point, away from Γ, VASP relaxed 13 defect structures with PBEsol, and then, with r²SCAN, the best at each charge that the defect held. A relaxation stops, often at its first step in the second functional, once it is predicted to gain under 4 meV more in the first or 8 meV in the second, and that gain is counted. One that runs out of steps may have up to 50 meV left. The size correction (after Kumagai and Oba) uses a static permittivity of 8.0 to 8.5 by axis. Of two sites it is on the one that is lowest at a charge of +1, by 0.05 eV in PBEsol. Its other charges were started only there, and on another site its levels may differ.", "Aligned by the mean electrostatic potential, HSE06's valence-band top lies 0.45 eV below r²SCAN's, and its conduction-band bottom 0.11 eV above r²SCAN's, whose gap is 1.95 eV with the supercell's settings. Unless it is said below, a deep level stays put while those edges move, so its depth changes by that edge's shift.", "The level (+1/−1) takes more than one electron at once (negative U), and there the charge 0 lies 0.47 eV higher.", "At a charge of +1, it has 2 Al at 1.86 Å, where Se had 2 Al at 2.39 Å and 2 Ag at 2.68 Å (of which 2 Ag are now 4.01 Å away), and lies 1.0 Å off the site. At a charge of −1, it has 2 Al at 1.76 to 1.94 Å, where Se had 2 Al at 2.39 Å and 2 Ag at 2.68 Å (of which 2 Ag are now 3.04 to 3.19 Å away), and lies 1.5 Å off the site, and one Ag atom has moved 1.1 Å towards the defect's site.", "These energies put the crystal 3 meV per atom above its competing phases of other formulas, which is within the functional's error, so it is taken as level with them, which narrows the chemical potentials' range or fixes them.", "At a charge of −1 the defect can capture a hole from the valence-band top, which frees 1.37 eV. The atoms then move, by 4.9 amu^½ Å in mass-weighted distance, and give 0.48 eV to phonons, so the emission peaks at 0.89 eV. Of that relaxation, 0.08 eV is the correction for the cell's size, mostly for the ions' polarisation beyond it. The motion and its forces are only those within the cell. By the forces that set off that motion, the phonons' mean energy is 24 meV, and so the Huang–Rhys factor is 20. That makes the band 0.25 eV wide at half its height in the cold, and 0.38 eV at 300 K. The two states' parabolas cross 0.41 eV up, which is the classical barrier to capture without light. Any error in HSE06's gap passes into these energies. This capture is at the level (0/−1), 1.37 eV above the valence-band top and 1.13 eV below the conduction-band bottom. That isn't among the levels above, since the state at a charge of 0 misses being stable by 0.47 eV where it comes nearest. In that state, with one unpaired electron and 67% of the atoms' spin on two Ag, two Se and one Al, it has 2 Al at 1.78 to 1.93 Å, where Se had 2 Al at 2.39 Å and 2 Ag at 2.68 Å (of which 2 Ag are now 2.89 to 3.05 Å away), and lies 1.2 Å off the site, and 2 Ag atoms have moved 0.8 to 0.9 Å towards the defect's site. Stiff modes rule the phonons' mean energy, so the Huang–Rhys factor is a lower bound. In our tests in GaN, this method's emission peaks were 0.15 to 0.9 eV too low.", "Only the nearest neighbours are listed, so longer bonds may be left out. HSE06 often makes so wide a gap too narrow, by a few tenths of an eV or, in the widest, by over 2 eV, so levels may lie further from one edge or both than is given, and one just inside the true gap may be missed. The edges' error also passes into the formation energies of charged states, and of those with a shallow or localised carrier."]}, "run_times": {"this_property": ["Our DFT code, r²SCAN single point (8 atoms, 60 k-points): 11 s on 4 vCPUs (AMD EPYC).", "Our DFT code, HSE06 single point with band energies (8 atoms, 60 k-points, bands at 3 k-points): 76 s on 16 vCPUs (AMD EPYC).", "Our DFT code, r²SCAN single point with band energies (8 atoms, 5×5×5 k-mesh, bands at 4 k-points): 15 s on 4 vCPUs (AMD EPYC).", "Our DFT code, r²SCAN DFPT Γ-point phonons, permittivity and Born charges with their ground state (8 atoms, 75 k-points, further k-points of its own for the field's response): 47 s on 16 vCPUs (AMD EPYC).", "pydefect, finite-size charge corrections, 14 runs: 2 to 3 s each on 4 vCPUs (AMD EPYC), summing to 36 s.", "Its runs, timed or not, include those on the perfect crystal, and any on an element, but not those behind its hull of competing phases."]}}